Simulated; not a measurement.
{"formula": "YPSe4", "space_group": "P2_1/c", "property": "refractive index and optical absorption", "method": {"name": "r²SCAN+rVV10 by independent particles, moved to HSE06's gap, without excitons, local fields, phonons or spin–orbit coupling", "program": "dft", "known_error": "In our tests on 54 crystals with direct gaps over 1.2 eV, it missed the refractive index measured below the gap by 3% on average, while Abbe numbers were about a quarter too high, and absorption near the edge was often only half the measured."}, "notes": ["Local fields would lower the index and the absorption most for light polarised perpendicular to its layers. In our tests on four layered semiconductors, that index less the one within the layers was 0.2 to 0.6 too high, so a large birefringence may be half the real one, and a small one many times too small or of the wrong sign.", "The onsets share the error of HSE06's gap. In our tests on 150 semiconductors to which it gave 1 to 4 eV, HSE06 missed the measured gap by 0.3 eV on average, and was up to about 1 eV too narrow in ionic ones.", "The remaining notes are on the crystal's structure and ground state.", "The gap in r²SCAN+rVV10 is typically 20 to 30% too narrow, by our tests."], "caution": "Some of these results are doubtful; see the notes after them.", "values": {"refractive_index_at_long_wavelengths": 2.52, "electronic_permittivity": 6.35, "refractive_index_at_589_nm": 2.73, "refractive_index_at_589_nm_by_polarisation": {"perpendicular to the bc plane": 2.59, "along b": 2.75, "along c": 2.84}, "birefringence_at_long_wavelengths": 0.176, "birefringence_at_589_nm": 0.251, "abbe_number": null, "onset_of_direct_absorption_at_1_per_μm_eV": 2.5, "onset_above_band_gap_eV": 0.42, "onset_of_direct_absorption_at_10_per_μm_eV": 3.18, "direct_absorption_at_589_nm_per_μm": 0.096, "efficiency_of_an_ideal_solar_cell_0.5_μm_thick_by_direct_absorption_percent": 12.4}, "structure": {"cell": {"a": 8.605, "b": 6.787, "c": 13.19, "beta": 122.5}, "sites": [["Y", "4e", 0.0602, 0.1738, 0.1663], ["P", "4e", 0.2044, 0.227, 0.4665], ["Se", "4e", 0.0903, 0.7383, 0.5917], ["Se", "4e", 0.2442, 0.5515, 0.8943], ["Se", "4e", 0.2607, 0.0494, 0.8676], ["Se", "4e", 0.3817, 0.2513, 0.66]], "relaxed_in": "r²SCAN+rVV10", "starting_structure": "a guess, made by putting other elements into another crystal's structure, and relaxing or resizing it with learned potentials"}, "ground_state": {"method": "r²SCAN+rVV10", "program": "dft", "energy_above_hull_meV_per_atom": 0, "magnetic_order": "none"}, "notes_on_the_results": {"notes": ["Every transition is moved up by 0.58 eV, which makes the least direct gap 2.08 eV, as in HSE06. That is also its band gap.", "The transition across r²SCAN+rVV10's least direct gap, at Γ, is weak: its Kane energy 2|p|²/m is 0.07 eV, as a mean over polarisations. The first transition at that point whose mean Kane energy is 1 eV or more lies 2.05 eV higher.", "Direct absorption that is under 1 per μm, but can still matter in a thick piece, begins at the least direct gap of 2.08 eV.", "Some polarisation reaches 1 per μm at 2.42 eV, and at 2.52 eV all of them do, a spread of 0.10 eV. The first polarisation lies at 19° from c and the last nearly perpendicular to the bc plane, 78° apart.", "Up to 9 eV, the mean ε₂, smoothed by 0.1 eV, has a peak of 8.8 at 6.7 eV.", "Light of 589 nm lies above the direct gap, so the index there is the real part of a complex one, which we haven't tested and which can change fast with the wavelength. The mean index rises by 0.2474 from 656 to 486 nm, for an Abbe number of 7.0, which doesn't count, since the crystal absorbs at or near those wavelengths.", "Sunlight (AM1.5G) offers 12.9 mA/cm² above the band gap of 2.08 eV, of which a film 500 nm thick on a mirror, with no reflection at its front, absorbs 7.6. With only the radiative loss of a perfect absorber with that gap, a film's efficiency would be 12.4%."]}, "run_times": {"this_property": ["HSE06 single point with band energies (24 atoms, 18 k-points, bands at 5 k-points): 37 s on 32 vCPUs (AMD EPYC).", "r²SCAN+rVV10 single point with independent-particle optics (24 atoms, 36 k-points, 18-point k-mesh for the optics, 296 bands, k·p interpolation between the k-points): 50 s on 16 vCPUs (AMD EPYC).", "r²SCAN+rVV10 single point with independent-particle optics (24 atoms, 36 k-points, 1 k-point for the optics, 63 empty bands): 30 s on 16 vCPUs (AMD EPYC).", "Together these used 41 vCPU-minutes."]}}